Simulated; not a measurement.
{"material": "amorphous Nb₀.₉Hf₀.₁O₂.₄₅ on monolayer MoS₂", "family": "amorphous insulators on monolayer channels", "design": {"channel": "MoS2", "host": "Nb", "guest": "Hf", "share": 0.1, "nitrogen": 0}, "what": "one periodic stack of amorphous Nb₀.₉Hf₀.₁O₂.₄₅ and monolayer MoS₂, with two interfaces", "formula": "Hf3Mo12Nb28H8O80S24", "method": "A stack is periodic, with one perfect trigonal prismatic sheet of 12 formula units between the two faces of a film of the insulator. The film was melted and quenched alone by the learned potential PET-MAD, with every mass set to 25 u, and four hydrogens on each face, which extra anions balance (two H₂O in an oxide). Restraints kept it within 21 Å, the anions apart, and each hydrogen on an anion near its face. That potential, with D3's dispersion, laid the sheet on the film and set the stack's height. Then r²SCAN+rVV10 relaxed its atoms for up to about eight steps at Γ, and r²SCAN at one other k-point lined up the sheet and the film's middle by the potentials at their atoms. The insulator's edges are medians over 6 cells of the glass alone, which PET-MAD quenched and r²SCAN relaxed. They are from PBE0 with 1/ε∞ of exact exchange, in one snapshot of PET-MAD's zero-point and 300 K vibrations. The sheet is cut from the 2H crystal, as r²SCAN+rVV10 relaxes that. Its edges are the free sheet's in HSE06, each moved as spin–orbit coupling moves r²SCAN's. The code is our DFT code, but for the crystal, the spin–orbit shifts and the glass's ε∞, which are VASP's.", "check_against_measurements": {"summary": "This method failed its check, against 20 barriers for holes by photoemission on MoS₂ and WS₂ of one or more layers. A change of insulator was 1.31 eV off (root mean square), where 0.5 was allowed and predicting no change gives 1.28. The values were 1.0 eV off, and the worst, one each of TiO₂ and ZnO, 2.5 eV. Three changes of channel on silica were 0.95 eV off, against 0.57. Six conduction edges by internal photoemission were from 0.4 eV too low to 1.4 eV too high. These figures are from before hydrogen was tethered to the anions in the melt. The channel's gap, which the barrier for electrons subtracts, is unchecked, as are the density, the permittivity and the bonds.", "properties": {}}, "caveats": ["The barriers rest on the dipoles of the film's faces, which the potential and the assumed amount of hydrogen set, and the standard errors leave that out. The potential feels no long-range field, and nothing keeps a film unpolarised. So a stack's barriers are for the film's middle, between faces whose own can differ by 2 eV. An insulator that is grown on a sheet may meet it quite differently, and its screening of the sheet's gap isn't included.", "A stack has a gap if r²SCAN gives it over 0.3 eV at its one k-point. The others are averaged in, and the mean is unsound if they are the majority.", "By our own rule, a cell is partly crystallised if its cations' strongest Bragg peak is over half a perfect crystal's. Glassy ones have 0.15 to 0.4 of it, and some lie between.", "The hybrid's gaps of these glasses can miss those of real films by about 2 eV either way. Silica's is 9.9 eV against a measured 8.9 (Afanas'ev and Stesmans, 2000).", "The quick quench leaves defects in some films, such as molecules of water, or silicon with under four anions."], "this_stack": {"electron_barrier_ev": 1.158, "hole_barrier_ev": 2.108, "r2scan_gap_at_one_k_point_ev": 2.127}, "mean_of_all_stacks": {"electron_barrier_ev": 0.423, "hole_barrier_ev": 2.842, "percent_with_a_gap": 100.0}, "partly_crystallised": false, "strongest_bragg_peak_of_the_cations": 0.362, "closest_pair_across_without_hydrogen": {"atoms": "S–O", "angstrom": 2.98}, "hydrogens_on_no_anion": 0, "oxygens_with_two_or_more_hydrogens": 2, "quench_ps": 13.8, "structure_from_learned_potential": {"lattice_angstrom": [[11.0, 0.0, 0.0], [-5.5, 9.526, 0.0], [0.0, 0.0, 26.123]], "sites_fractional": [["Mo", 0.1668, 0.6754, 0.0686], ["S", 0.8347, 0.3422, 0.0101], ["S", 0.8344, 0.3426, 0.1284], ["Mo", 0.3335, 0.0092, 0.0688], ["S", 0.9996, 0.6753, 0.0094], ["S", 0.0006, 0.6763, 0.1283], ["Mo", 0.1668, 0.1758, 0.0689], ["S", 0.8331, 0.8427, 0.0095], ["S", 0.8344, 0.8439, 0.1286], ["Mo", 0.3338, 0.509, 0.0689], ["S", 0.0003, 0.1756, 0.0095], ["S", 0.0005, 0.176, 0.1285], ["Mo", 0.5007, 0.8424, 0.069], ["S", 0.1673, 0.5088, 0.0093], ["S", 0.1673, 0.5096, 0.1283], ["Mo", 0.5006, 0.3426, 0.0694], ["S", 0.1668, 0.0093, 0.0092], ["S", 0.1662, 0.0087, 0.1281], ["Mo", 0.6674, 0.6766, 0.0695], ["S", 0.3346, 0.3426, 0.0096], ["S", 0.3335, 0.3427, 0.1286], ["Mo", 0.8339, 0.0093, 0.069], ["S", 0.5011, 0.676, 0.0096], ["S", 0.5001, 0.6757, 0.1285], ["Mo", 0.6674, 0.1752, 0.0691], ["S", 0.3341, 0.8427, 0.0093], ["S", 0.3329, 0.8427, 0.128], ["Mo", 0.8336, 0.5091, 0.0691], ["S", 0.5009, 0.1762, 0.0098], ["S", 0.5005, 0.1755, 0.1285], ["Mo", 0.9996, 0.8424, 0.0687], ["S", 0.6669, 0.5108, 0.0105], ["S", 0.6673, 0.5094, 0.1288], ["Mo", 0.0012, 0.3423, 0.069], ["S", 0.6675, 0.009, 0.0096], ["S", 0.6675, 0.0091, 0.1286], ["Hf", 0.869, 0.7322, 0.5553], ["Nb", 0.03, 0.2186, 0.3415], ["O", 0.546, 0.0822, 0.2717], ["Nb", 0.8554, 0.9119, 0.6807], ["O", 0.2939, 0.1063, 0.3267], ["O", 0.4423, 0.7908, 0.2328], ["O", 0.1226, 0.2377, 0.2768], ["O", 0.5442, 0.1551, 0.7463], ["O", 0.981, 0.206, 0.5147], ["O", 0.9041, 0.6713, 0.4898], ["O", 0.4734, 0.7668, 0.4734], ["Nb", 0.02, 0.2881, 0.6939], ["O", 0.2739, 0.5724, 0.8131], ["O", 0.9556, 0.4092, 0.7377], ["Nb", 0.9932, 0.0414, 0.4688], ["O", 0.4744, 0.5381, 0.4164], ["O", 0.5799, 0.2661, 0.349], ["O", 0.2952, 0.0423, 0.6493], ["O", 0.7437, 0.5333, 0.5909], ["O", 0.3147, 0.1416, 0.2334], ["Nb", 0.5312, 0.4563, 0.5504], ["Nb", 0.6218, 0.3363, 0.4179], ["O", 0.5871, 0.561, 0.8628], ["O", 0.9056, 0.7414, 0.3507], ["O", 0.8238, 0.3875, 0.8324], ["O", 0.4035, 0.4356, 0.7642], ["Nb", 0.6306, 0.8279, 0.5093], ["O", 0.3891, 0.6467, 0.6836], ["O", 0.0558, 0.9216, 0.6808], ["O", 0.7184, 0.0223, 0.5188], ["O", 0.5018, 0.2932, 0.5881], ["O", 0.7425, 0.6569, 0.2497], ["Nb", 0.9059, 0.5266, 0.7707], ["O", 0.1929, 0.2743, 0.3813], ["Nb", 0.9417, 0.706, 0.4177], ["Nb", 0.7343, 0.5482, 0.6636], ["O", 0.6832, 0.3823, 0.9151], ["O", 0.6807, 0.1595, 0.6088], ["O", 0.6131, 0.3752, 0.5004], ["O", 0.5687, 0.8087, 0.5845], ["O", 0.4259, 0.4864, 0.61], ["O", 0.2607, 0.1156, 0.76], ["O", 0.0565, 0.7818, 0.5878], ["Nb", 0.3136, 0.3582, 0.4399], ["O", 0.0102, 0.9036, 0.4324], ["O", 0.7614, 0.5186, 0.4092], ["O", 0.8298, 0.6222, 0.8267], ["O", 0.9837, 0.3181, 0.629], ["O", 0.0848, 0.6546, 0.7899], ["O", 0.5725, 0.7257, 0.798], ["Nb", 0.4693, 0.199, 0.2873], ["Nb", 0.7642, 0.7617, 0.8154], ["Nb", 0.1567, 0.0822, 0.2762], ["O", 0.016, 0.9126, 0.2528], ["Hf", 0.8583, 0.1588, 0.5762], ["O", 0.7139, 0.8227, 0.4434], ["Nb", 0.1901, 0.8431, 0.6382], ["O", 0.3778, 0.4052, 0.5115], ["O", 0.839, 0.1898, 0.329], ["O", 0.3273, 0.8104, 0.6114], ["O", 0.8858, 0.0341, 0.6248], ["Nb", 0.3727, 0.4547, 0.6772], ["O", 0.6575, 0.4219, 0.7728], ["O", 0.1942, 0.4471, 0.7162], ["Nb", 0.4943, 0.8158, 0.6455], ["O", 0.9803, 0.0269, 0.333], ["Nb", 0.2335, 0.6552, 0.7457], ["O", 0.8782, 0.6171, 0.7142], ["O", 0.1525, 0.7068, 0.6895], ["O", 0.8438, 0.8494, 0.7539], ["O", 0.1973, 0.2741, 0.6592], ["Nb", 0.548, 0.7288, 0.3981], ["O", 0.306, 0.3762, 0.8734], ["O", 0.4758, 0.0691, 0.5227], ["O", 0.8075, 0.2928, 0.5302], ["O", 0.3506, 0.6761, 0.3767], ["O", 0.2218, 0.4709, 0.4482], ["O", 0.0854, 0.4271, 0.3466], ["Nb", 0.6011, 0.2231, 0.5486], ["O", 0.0117, 0.1136, 0.7155], ["Nb", 0.8676, 0.2528, 0.4648], ["O", 0.5844, 0.5538, 0.6897], ["O", 0.4117, 0.2919, 0.6935], ["O", 0.4316, 0.2813, 0.4246], ["O", 0.8313, 0.8852, 0.8628], ["O", 0.0979, 0.6868, 0.4075], ["O", 0.731, 0.9353, 0.2742], ["Nb", 0.4641, 0.2612, 0.761], ["Nb", 0.1982, 0.1111, 0.6928], ["Nb", 0.6575, 0.4368, 0.8497], ["O", 0.9036, 0.9199, 0.5268], ["O", 0.5897, 0.9297, 0.368], ["Nb", 0.4267, 0.552, 0.8172], ["O", 0.6472, 0.7254, 0.3426], ["O", 0.5618, 0.3756, 0.2583], ["O", 0.6514, 0.6582, 0.5335], ["O", 0.666, 0.8586, 0.6839], ["O", 0.3738, 0.8156, 0.7587], ["O", 0.4695, 0.2818, 0.837], ["O", 0.6969, 0.3597, 0.6745], ["Nb", 0.6684, 0.0328, 0.3115], ["Nb", 0.6533, 0.1673, 0.6832], ["Hf", 0.8294, 0.8172, 0.2996], ["O", 0.5106, 0.9804, 0.6751], ["O", 0.8199, 0.756, 0.638], ["O", 0.8048, 0.163, 0.7071], ["O", 0.1773, 0.1671, 0.4739], ["O", 0.9712, 0.4233, 0.44], ["Nb", 0.1681, 0.5558, 0.3984], ["O", 0.9246, 0.1363, 0.4211], ["O", 0.6879, 0.2134, 0.4369], ["H", 0.4563, 0.8843, 0.2306], ["H", 0.5355, 0.804, 0.2361], ["H", 0.794, 0.6607, 0.2195], ["H", 0.6258, 0.4795, 0.2585], ["H", 0.7986, 0.2922, 0.8244], ["H", 0.343, 0.3113, 0.8693], ["H", 0.2057, 0.323, 0.8683], ["H", 0.7467, 0.3532, 0.9283]]}, "structure_after_r2scan": {"lattice_angstrom": [[11.0, 0.0, 0.0], [-5.5, 9.526, 0.0], [0.0, 0.0, 26.123]], "sites_fractional": [["Mo", 0.1618, 0.6848, 0.0783], ["S", 0.8297, 0.3517, 0.0183], ["S", 0.8283, 0.3516, 0.1376], ["Mo", 0.3289, 0.0186, 0.0777], ["S", 0.9956, 0.6846, 0.018], ["S", 0.9942, 0.685, 0.1376], ["Mo", 0.1623, 0.1851, 0.0778], ["S", 0.8282, 0.8518, 0.0178], ["S", 0.8293, 0.8523, 0.1376], ["Mo", 0.3288, 0.5183, 0.0782], ["S", 0.9958, 0.1853, 0.0181], ["S", 0.9958, 0.1849, 0.1379], ["Mo", 0.4955, 0.8519, 0.0782], ["S", 0.1626, 0.5187, 0.0185], ["S", 0.1622, 0.5182, 0.1381], ["Mo", 0.4953, 0.3515, 0.0777], ["S", 0.1621, 0.0185, 0.0178], ["S", 0.1608, 0.017, 0.1367], ["Mo", 0.6623, 0.6856, 0.078], ["S", 0.3288, 0.3521, 0.0181], ["S", 0.329, 0.3513, 0.1378], ["Mo", 0.8291, 0.0186, 0.0779], ["S", 0.4952, 0.6852, 0.0184], ["S", 0.4959, 0.6851, 0.1381], ["Mo", 0.6619, 0.1849, 0.0775], ["S", 0.3286, 0.851, 0.0184], ["S", 0.3288, 0.8525, 0.138], ["Mo", 0.8283, 0.5184, 0.0776], ["S", 0.4952, 0.185, 0.0177], ["S", 0.4962, 0.1851, 0.1372], ["Mo", 0.9948, 0.8514, 0.0774], ["S", 0.6616, 0.5195, 0.0182], ["S", 0.6611, 0.5177, 0.1371], ["Mo", 0.9961, 0.3518, 0.0781], ["S", 0.6618, 0.0176, 0.0181], ["S", 0.6627, 0.0194, 0.1377], ["Hf", 0.8706, 0.7337, 0.5538], ["Nb", 0.02, 0.2108, 0.337], ["O", 0.5522, 0.0903, 0.2708], ["Nb", 0.8591, 0.9122, 0.6784], ["O", 0.3, 0.1062, 0.325], ["O", 0.466, 0.8186, 0.2617], ["O", 0.1183, 0.232, 0.2746], ["O", 0.5458, 0.1581, 0.7427], ["O", 0.9781, 0.2049, 0.5108], ["O", 0.9115, 0.6729, 0.4898], ["O", 0.4747, 0.7581, 0.4683], ["Nb", 0.019, 0.2837, 0.6884], ["O", 0.2769, 0.5716, 0.8081], ["O", 0.9538, 0.4024, 0.7331], ["Nb", 0.9881, 0.0365, 0.4655], ["O", 0.4731, 0.5238, 0.4115], ["O", 0.5777, 0.2923, 0.3446], ["O", 0.3005, 0.042, 0.6486], ["O", 0.7463, 0.5321, 0.5877], ["O", 0.3178, 0.152, 0.2324], ["Nb", 0.5304, 0.456, 0.5465], ["Nb", 0.6188, 0.3394, 0.4143], ["O", 0.5952, 0.5657, 0.8583], ["O", 0.9147, 0.7392, 0.3508], ["O", 0.8201, 0.379, 0.8279], ["O", 0.4056, 0.4361, 0.7609], ["Nb", 0.6321, 0.8253, 0.5045], ["O", 0.3919, 0.6484, 0.6816], ["O", 0.0587, 0.9212, 0.6782], ["O", 0.7182, 0.0212, 0.5108], ["O", 0.5025, 0.296, 0.5864], ["O", 0.763, 0.6496, 0.2485], ["Nb", 0.9047, 0.5198, 0.7666], ["O", 0.1865, 0.264, 0.3794], ["Nb", 0.9471, 0.7009, 0.4173], ["Nb", 0.735, 0.5459, 0.6602], ["O", 0.6932, 0.3945, 0.9147], ["O", 0.6792, 0.1541, 0.6053], ["O", 0.614, 0.3782, 0.4986], ["O", 0.577, 0.8181, 0.5802], ["O", 0.421, 0.4882, 0.6071], ["O", 0.2637, 0.1211, 0.7584], ["O", 0.0603, 0.7881, 0.5851], ["Nb", 0.3056, 0.3446, 0.4365], ["O", 0.0089, 0.8998, 0.4318], ["O", 0.7653, 0.522, 0.4104], ["O", 0.8353, 0.6189, 0.8242], ["O", 0.9807, 0.316, 0.6242], ["O", 0.0835, 0.6486, 0.7858], ["O", 0.5747, 0.7243, 0.7933], ["Nb", 0.4755, 0.2052, 0.2824], ["Nb", 0.7651, 0.7558, 0.8121], ["Nb", 0.16, 0.0793, 0.2766], ["O", 0.0289, 0.9058, 0.2527], ["Hf", 0.8554, 0.1525, 0.5719], ["O", 0.7147, 0.8115, 0.4392], ["Nb", 0.1953, 0.8444, 0.6349], ["O", 0.3765, 0.4034, 0.5085], ["O", 0.8301, 0.1687, 0.322], ["O", 0.3292, 0.8076, 0.6075], ["O", 0.8918, 0.0366, 0.6219], ["Nb", 0.3704, 0.4535, 0.6737], ["O", 0.6598, 0.4268, 0.7699], ["O", 0.1934, 0.4459, 0.7108], ["Nb", 0.4976, 0.8152, 0.6418], ["O", 0.9861, 0.0215, 0.3315], ["Nb", 0.236, 0.6562, 0.7422], ["O", 0.8804, 0.613, 0.7101], ["O", 0.1548, 0.707, 0.6858], ["O", 0.8434, 0.8412, 0.7495], ["O", 0.1955, 0.2697, 0.6558], ["Nb", 0.5509, 0.7147, 0.3933], ["O", 0.3141, 0.3787, 0.8711], ["O", 0.4765, 0.0742, 0.5196], ["O", 0.8039, 0.2888, 0.5262], ["O", 0.3526, 0.663, 0.3712], ["O", 0.2227, 0.4664, 0.4451], ["O", 0.0814, 0.4181, 0.3434], ["Nb", 0.6019, 0.2257, 0.5468], ["O", 0.0124, 0.1103, 0.7135], ["Nb", 0.8613, 0.2461, 0.4601], ["O", 0.5844, 0.551, 0.6856], ["O", 0.4119, 0.2913, 0.69], ["O", 0.426, 0.2688, 0.4264], ["O", 0.8333, 0.8837, 0.8577], ["O", 0.1047, 0.6821, 0.4063], ["O", 0.7433, 0.9227, 0.2686], ["Nb", 0.4689, 0.2675, 0.7578], ["Nb", 0.1999, 0.11, 0.6911], ["Nb", 0.664, 0.4384, 0.8483], ["O", 0.8943, 0.9169, 0.5241], ["O", 0.5932, 0.9155, 0.3621], ["Nb", 0.4298, 0.5526, 0.8143], ["O", 0.6509, 0.7118, 0.3383], ["O", 0.5799, 0.3742, 0.2479], ["O", 0.651, 0.6572, 0.5315], ["O", 0.6683, 0.8587, 0.6801], ["O", 0.3746, 0.8167, 0.7559], ["O", 0.4772, 0.2856, 0.8346], ["O", 0.6959, 0.3557, 0.6708], ["Nb", 0.6587, 0.0057, 0.3026], ["Nb", 0.6531, 0.1641, 0.6802], ["Hf", 0.8403, 0.812, 0.2974], ["O", 0.5095, 0.9762, 0.6729], ["O", 0.8216, 0.7549, 0.6356], ["O", 0.8041, 0.1568, 0.7028], ["O", 0.1719, 0.1607, 0.4736], ["O", 0.971, 0.4152, 0.4357], ["Nb", 0.1711, 0.5503, 0.3945], ["O", 0.9179, 0.1301, 0.4174], ["O", 0.6849, 0.217, 0.4307], ["H", 0.4302, 0.8491, 0.2336], ["H", 0.499, 0.7603, 0.2463], ["H", 0.8261, 0.6523, 0.2223], ["H", 0.6461, 0.4768, 0.2522], ["H", 0.7925, 0.2825, 0.821], ["H", 0.3523, 0.3149, 0.8672], ["H", 0.2133, 0.3238, 0.8679], ["H", 0.7507, 0.3663, 0.9336]]}, "definitions": "The barrier for holes is the channel's valence edge less the insulator's, and that for electrons is the insulator's conduction edge less the channel's. By our own rule, the glass's valence edge passes over one filled level for every 20 anions, which in oxides usually puts it 0.2 to 0.7 eV under the highest, and with nitrogen can put it further. Its conduction edge passes over up to as many empty levels that are spread over fewer than ten atoms.", "run_times": ["r²SCAN and HSE06 on the channel in our DFT code, 2 runs (3 to 12 atoms): 8 to 30 s each on 16 vCPUs (AMD EPYC, Intel Xeon).", "melt, quench and vibrations of the glass with PET-MAD, 6 runs (100 atoms): 1,700 to 2,120 s each on 4 vCPUs (AMD EPYC).", "r²SCAN relaxation of the glass in our DFT code, 6 runs (100 atoms): 446 to 1,122 s each on 16 vCPUs (AMD EPYC, Intel Xeon).", "levels of the glass in our DFT code, once with HSE06 and twice with dielectric-dependent PBE0, 6 runs (100 atoms): 338 to 763 s each on 16 vCPUs (AMD EPYC, Intel Xeon).", "melt and quench of the film with PET-MAD, 16 runs (119 atoms): 1,902 to 2,332 s each on 4 vCPUs (AMD EPYC).", "relaxation of the sheet on the film with PET-MAD and D3, 16 runs (155 atoms): 272 to 881 s each on 4 vCPUs (AMD EPYC, Intel Xeon).", "r²SCAN+rVV10 relaxation of the stack in our DFT code, 16 runs (155 atoms): 71 to 237 s each on 16 vCPUs (AMD EPYC, Intel Xeon)."]}